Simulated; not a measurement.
{"formula": "C36H20N10O10Pb2", "space_group": "P-1", "property": "Bader charges", "method": {"name": "r²SCAN+rVV10, with Bader's analysis of the density", "program": "our DFT code", "known_error": "In our tests on over 100 crystals, our DFT code's and VASP's mean charges of an element differed by 0.01 e in the median, and by about 0.3 e at most, in perchlorates, where our DFT code's match a calculation with all the electrons."}, "notes": ["Sites are numbered by element in the order of the structure's list, and are given only where an element's atoms differ by 0.05 e or more.", "A Bader charge is not an oxidation state: in a salt it's usually smaller, and in an alloy it also counts how the atoms share the space.", "Our own script averages the atoms' charges, and gives any maximum of the density on a bond between two like atoms of a non-metal or metalloid to those atoms.", "The values leave out spin–orbit coupling.", "The remaining notes are on the crystal's structure and ground state.", "The gap in r²SCAN+rVV10 is typically 20 to 30% too narrow, by our tests."], "structure": {"cell": {"a": 8.071, "b": 9.256, "c": 10.881, "alpha": 98.04, "beta": 92.58, "gamma": 95.99}, "sites": [["Pb", "2i", 0.2262, 0.4214, 0.4277], ["C", "2i", 0.0095, 0.8418, 0.79], ["C", "2i", 0.0108, 0.1474, 0.8803], ["C", "2i", 0.0682, 0.8675, 0.4765], ["C", "2i", 0.0951, 0.1222, 0.5675], ["C", "2i", 0.1324, 0.6265, 0.7728], ["C", "2i", 0.1373, 0.9346, 0.1849], ["C", "2i", 0.1374, 0.0847, 0.231], ["C", "2i", 0.1399, 0.724, 0.4568], ["C", "2i", 0.144, 0.3605, 0.9848], ["C", "2i", 0.1502, 0.9199, 0.8597], ["C", "2i", 0.1522, 0.0753, 0.9031], ["C", "2i", 0.1626, -0.0097, 0.5433], ["C", "2i", 0.2719, 0.6942, 0.8472], ["C", "2i", 0.2844, 0.8699, 0.2016], ["C", "2i", 0.2837, 0.8425, 0.8885], ["C", "2i", 0.2847, 0.2884, 0.0066], ["C", "2i", 0.4106, 0.1019, 0.3077], ["C", "2i", 0.4221, 0.9545, 0.2628], ["O", "2i", 0.0367, 0.611, 0.416], ["O", "2i", 0.2906, 0.717, 0.4831], ["O", "2i", 0.3297, 0.5296, 0.2427], ["O", "2i", 0.4215, 0.3626, 0.7747], ["O", "2i", 0.4638, 0.5079, 0.6357], ["N", "2i", 0.0048, 0.6978, 0.7442], ["N", "2i", 0.0084, 0.2912, 0.9218], ["N", "2i", 0.2727, 0.1653, 0.2915], ["N", "2i", 0.29, 0.1479, 0.9668], ["N", "2i", 0.4838, 0.5553, 0.277], ["H", "2i", 0.1227, 0.5109, 0.7356], ["H", "2i", 0.1435, 0.476, 0.0212], ["H", "2i", 0.1668, 0.217, 0.6225], ["H", "2i", 0.289, 0.9796, 0.5755], ["H", "2i", 0.2876, 0.7546, 0.1676], ["H", "2i", 0.3684, 0.6282, 0.8703], ["H", "2i", 0.3921, 0.8996, 0.9438], ["H", "2i", 0.3938, 0.3491, 0.0582], ["H", "2i", 0.4629, 0.0937, 0.7246], ["H", "2i", 0.5154, 0.1714, 0.359]], "relaxed_in": "r²SCAN+rVV10", "starting_structure": "a measured one from the Crystallography Open Database"}, "values": {"mean_charges_e": {"Pb": 1.46, "C": 0.34, "O": -0.84, "N": -0.86, "H": 0.1}, "charges_of_unlike_sites_e": {"C1": 0.53, "C2": 0.55, "C3": -0.04, "C4": -0.05, "C5": 0.57, "C6": -0.01, "C7": 0.55, "C8": 1.7, "C9": 0.6, "C10": -0.01, "C11": 0.54, "C12": -0.03, "C13": 0.0, "C14": -0.01, "C15": -0.02, "C16": 0.63, "C17": 0.55, "C18": -0.01, "O1": -1.26, "O2": -1.25, "O3": -0.58, "O4": -0.53, "O5": -0.6, "N1": -1.32, "N2": -1.26, "N3": -1.32, "N4": -1.26, "N5": 0.87, "H1": 0.14, "H2": 0.11, "H3": 0.08, "H4": 0.07, "H5": 0.14, "H6": 0.06, "H7": 0.12, "H8": 0.07, "H9": 0.09, "H10": 0.12}, "mean_basin_volumes_Å3": {"Pb": 22.3, "C": 9.3, "O": 15.9, "N": 13.1, "H": 6.0}}, "ground_state": {"method": "r²SCAN+rVV10", "program": "our DFT code", "energy_above_hull_meV_per_atom": 303, "magnetic_order": "none"}, "run_times": {"this_property": ["Our DFT code, r²SCAN+rVV10 single point with Bader charges (78 atoms, 60 k-points): 74 s on 16 vCPUs (AMD EPYC)."]}}